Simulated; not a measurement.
{"formula": "DyCuCd", "space_group": "P-62m", "property": "phonon spectrum", "method": {"name": "harmonic phonons by finite displacements in r²SCAN", "program": "Our DFT code for the forces and phonopy 4.13 for the interpolation, with our own scripts for the force constants and sums", "known_error": "In our tests on crystals that r²SCAN makes metals without moments, the entropy at 298 K was typically 2% from the measured one and at worst 13% too low (13 crystals), the highest optical frequency at Γ, without any longitudinal shift, typically 4% and at worst 14% (14), and the zone's boundary wasn't tested."}, "notes": ["The force constants are from frozen waves at 6 distinct wavevectors, on a superlattice that is at least 14 Å across.", "The electrons are smeared by 0.15 eV, which weakens any anomaly that comes from the Fermi surface.", "The sums over the modes are given whether or not the crystal survives to each temperature, and leave out anharmonicity, thermal expansion and the electrons' part.", "The sums also lack the part of the 4f electrons that are held in the core.", "The k-points can move a metal's low modes far: in our tests a denser mesh raised one by half in one metal, and made a large imaginary one real in another.", "An instability that the Fermi surface causes between the calculated wavevectors could be missed, as could a weak one to a uniform strain.", "The Debye temperature is that of a Debye spectrum with the same mean frequency, and can lie far from the usual one, which rests on the sound waves.", "The dispersion's lines are in the reciprocal axes of the conventional cell, and run from Γ up to the wave that doubles the primitive cell. A point with * is interpolated, which is least sure for the lowest branches, and can make a real mode imaginary.", "Our tests of these vibrations against measurement had no crystal with a partly filled 4f shell in the core.", "The remaining notes are on the crystal's structure and ground state.", "Dy is calculated as trivalent, with its 4f electrons held in the core, so their moment and levels are left out. Its PAW file is pslibrary's, regenerated with an added f projector that was set by agreement with VASP."], "structure": {"cell": {"a": 7.391, "c": 3.89}, "sites": [["Dy", "3f", 0.412, 0, 0], ["Cu", "1a", 0, 0, 0], ["Cu", "2d", "1/3", "2/3", 0.5], ["Cd", "3g", 0.75, 0, 0.5]], "relaxed_in": "r²SCAN", "starting_structure": "a calculated one from the Materials Project"}, "values": {"has_imaginary_modes": false, "highest_frequency_cm-1": 195, "optical_frequencies_at_gamma_cm-1": [75, 75, 79, 81, 82, 82, 92, 92, 98, 104, 104, 115, 122, 122, 122, 133, 139, 141, 141, 143, 143, 155, 155, 184], "frequencies_at_zone_boundary_cm-1": {"M": [46, 49, 54, 60, 69, 77, 78, 81, 88, 91, 93, 101, 102, 107, 108, 109, 115, 125, 126, 129, 142, 143, 145, 151, 154, 158, 183], "L": [50, 50, 57, 66, 72, 73, 74, 79, 82, 94, 94, 95, 97, 102, 104, 115, 120, 121, 122, 122, 139, 141, 141, 145, 150, 153, 195], "A": [58, 58, 64, 73, 73, 74, 74, 81, 85, 94, 94, 97, 101, 102, 102, 107, 110, 110, 116, 117, 137, 137, 152, 152, 154, 154, 194]}, "dispersion_cm-1": {"(ζ, 0, 0)": {"ζ = 0": [0, 0, 0, 75, 75, 79, 81, 82, 82, 92, 92, 98, 104, 104, 115, 122, 122, 122, 133, 139, 141, 141, 143, 143, 155, 155, 184], "ζ = 1/4*": [24, 30, 46, 66, 72, 76, 78, 80, 86, 93, 95, 98, 106, 108, 110, 114, 119, 123, 130, 132, 142, 142, 144, 148, 155, 157, 184], "ζ = 1/2": [46, 49, 54, 60, 69, 77, 78, 81, 88, 91, 93, 101, 102, 107, 108, 109, 115, 125, 126, 129, 142, 143, 145, 151, 154, 158, 183]}, "(ζ, ζ, 0)": {"ζ = 0": [0, 0, 0, 75, 75, 79, 81, 82, 82, 92, 92, 98, 104, 104, 115, 122, 122, 122, 133, 139, 141, 141, 143, 143, 155, 155, 184], "ζ = 1/3*": [55, 55, 56, 61, 65, 65, 83, 83, 89, 93, 96, 96, 102, 109, 109, 109, 109, 123, 128, 128, 143, 143, 143, 151, 157, 157, 183], "ζ = 1/2": [46, 49, 54, 60, 69, 77, 78, 81, 88, 91, 93, 101, 102, 107, 108, 109, 115, 125, 126, 129, 142, 143, 145, 151, 154, 158, 183]}, "(0, 0, ζ)": {"ζ = 0": [0, 0, 0, 75, 75, 79, 81, 82, 82, 92, 92, 98, 104, 104, 115, 122, 122, 122, 133, 139, 141, 141, 143, 143, 155, 155, 184], "ζ = 1/4": [45, 45, 63, 73, 73, 74, 77, 77, 78, 93, 93, 95, 103, 103, 103, 119, 119, 122, 126, 132, 141, 141, 145, 145, 156, 156, 190], "ζ = 1/2": [58, 58, 64, 73, 73, 74, 74, 81, 85, 94, 94, 97, 101, 102, 102, 107, 110, 110, 116, 117, 137, 137, 152, 152, 154, 154, 194]}}, "density_of_states": {"bin_width_cm-1": 10, "percent_of_modes": [0, 0, 1, 1, 3, 5, 6, 11, 8, 12, 9, 9, 10, 3, 12, 8, 0, 0, 2, 2]}, "mean_frequency_cm-1": 107, "mean_frequency_by_element_cm-1": {"Dy": 86, "Cu": 130, "Cd": 104}, "debye_temperature_of_the_mean_frequency_K": 204, "widest_gap_cm-1": 25, "branch_groups": [{"branches": 26, "range_cm-1": [0, 158], "kinetic_energy_percent": {"Dy": 35, "Cd": 34, "Cu": 32}}, {"branches": 1, "range_cm-1": [183, 195], "kinetic_energy_percent": {"Cu": 73, "Cd": 26}}], "zero_point_energy_meV_per_atom": 19.8, "vibrational_free_energy_meV_per_atom": {"50 K": 19, "100 K": 12, "200 K": -16, "298 K": -55, "600 K": -221, "1000 K": -501}, "vibrational_entropy_J_per_K_mol_atoms": {"50 K": 6.8, "100 K": 18.4, "200 K": 33.9, "298 K": 43.5, "600 K": 60.7, "1000 K": 73.4}, "isochoric_heat_capacity_J_per_K_mol_atoms": {"50 K": 12.5, "100 K": 20.3, "200 K": 23.6, "298 K": 24.3, "600 K": 24.8, "1000 K": 24.9}, "isochoric_specific_heat_at_298_K_J_per_g_K": 0.216, "mean_on_site_force_constant_N_per_m": {"Dy": 78, "Cu": 68, "Cd": 78}, "rms_displacement_along_one_axis_at_298_K_Å": {"Dy": 0.095, "Cu": 0.103, "Cd": 0.098}, "rms_displacement_along_one_axis_at_0_K_Å": {"Dy": 0.037, "Cu": 0.048, "Cd": 0.041}, "rms_displacement_by_axis_at_298_K_Å": {"Dy": {"c": 0.094, "perpendicular to c": 0.095}, "Cu": {"c": 0.107, "perpendicular to c": 0.101}, "Cd": {"c": 0.106, "perpendicular to c": 0.094}}}, "ground_state": {"method": "r²SCAN", "program": "our DFT code", "energy_above_hull_meV_per_atom": 3, "magnetic_order_without_4f_moments": "none"}, "notes_on_the_results": {"notes": ["The zone's boundary is listed only where a wave doubles the cell. The softest mode there has 59% of its kinetic energy on Dy, 25% on Cd and 16% on Cu, and moves the atoms mostly perpendicular to c. Dy moves furthest.", "The remaining notes are on the crystal's structure and ground state.", "In r²SCAN the crystal came out without moments, but a metal with much Dy can have a lower state with weak 5d moments, as the element has. Its formation energy, and any height above the hull, would then be slightly too high."]}, "run_times": {"this_property": ["Our DFT code, r²SCAN single point (9 atoms, 768 k-points): 3.1 min on 4 vCPUs (Intel Xeon).", "Our DFT code, r²SCAN single point, 39 runs: from 46 s (9 atoms, 768 k-points) to 18 min (36 atoms, 192 k-points) on 16 vCPUs, summing to 3.5 h.", "phonopy, phonon spectrum and thermal properties from given force constants (9 atoms): 1 s on 4 vCPUs (AMD EPYC).", "phonopy, phonon density of states from given force constants (9 atoms): 1 s on 4 vCPUs (AMD EPYC).", "phonopy, phonon dispersion from given force constants (9 atoms): 1 s on 4 vCPUs (AMD EPYC).", "Together these used 56 vCPU-hours."]}}